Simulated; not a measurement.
{"formula": "EuNiGe", "space_group": "P2_1/c", "property": "magnetic ground state among collinear orders", "method": {"name": "r²SCAN", "program": "dft", "known_error": "On compounds whose moments are Eu's in our tests, it told rightly whether a magnet has a net moment or is an antiferromagnet in 40 of 65, gave a net moment to 25 of the 51 antiferromagnets, and gave moments to all 6 that have no magnetic order. Its competing phases and elements may have used one too. Put on one zero, their energies agreed within 0.13 meV per atom in nine of ten, but about one magnetic run in fifty ended in another state."}, "notes": ["The moments are spins alone, and a site's is that within a sphere whose radius is about 0.4 of its atom's shortest bond.", "The polarisation is averaged over about 0.1 eV.", "Eu's filled 4f levels lie too high, and can add states of one spin at the Fermi level, so the polarisation may be far too large.", "r²SCAN puts Eu's filled 4f levels too high, which narrows the gap of a compound of divalent Eu or closes it, and its volume can be 5% too small. It also binds trivalent Eu too weakly, by about 0.6 eV for each Eu atom beyond its usual error, in our test against measurement.", "r²SCAN can choose the wrong magnetic order in a metal."], "caution": "Some of these results are doubtful; see the notes after them.", "structure": {"cell": {"a": 6.101, "b": 6.156, "c": 7.513, "beta": 120.46}, "sites": [["Eu", "4e", 0.1975, 0.1394, 0.394], ["Ni", "4e", 0.3868, 0.5952, 0.3262], ["Ge", "4e", 0.2752, 0.6455, 0.5765]], "relaxed_in": "r²SCAN", "starting_structure": "a calculated one from the Materials Project"}, "values": {"magnetic_order": "ferromagnetic", "kind_of_order_is_decided_in_this_method": true, "net_moment_μB_per_formula_unit": 6.94, "magnetisation_T": 1.33, "site_moments_μB": {"Eu": 6.72, "Ni": -0.04}, "spin_polarisation_at_fermi_level_percent": 59, "list_of_orders": [{"order": "parallel spins", "energy_meV_per_magnetic_atom": 0}, {"order": "spins opposed in none of the Eu–Eu pairs at 3.63 Å, all at 3.83 Å and all at 3.90 Å", "energy_meV_per_magnetic_atom": 8.5}, {"order": "spins opposed in none of the Eu–Eu pairs at 3.63 Å, half at 3.83 Å and none at 3.90 Å", "energy_meV_per_magnetic_atom": 8.5}, {"order": "spins opposed in all of the Eu–Eu pairs at 3.63 Å, none at 3.83 Å and none at 3.90 Å", "energy_meV_per_magnetic_atom": 10.1}]}, "ground_state": {"method": "r²SCAN", "program": "dft", "energy_above_hull_meV_per_atom": 0}, "notes_on_the_results": {"notes": ["By their coarse meshes of k-points, the list's energies can be several meV off.", "This is the lowest state found from 13 collinear starts. The list's distances and energies, per Eu, are from rougher runs with fewer k-points, on the structure relaxed from parallel spins. With the full k-points, and relaxed only where that promised a gain, the best other state lies 8.2 meV per Eu higher. The list leaves out further states, from +10.3 up."]}}